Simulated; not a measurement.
{"formula": "CsAgHfTe3", "space_group": "P2_1/m", "property": "point defect", "of": {"defect": "Cs on Ag's site"}, "method": {"name": "r²SCAN+rVV10 supercell at one k-point, searched from several starting structures in PBEsol, corrected for its size, and set against HSE06's band edges", "program": "VASP 6.6.1, with our DFT code for the band edges and the permittivity, and pydefect 0.10.1 for the correction"}, "notes": ["An electron that might trap itself beside it wasn't sought. Only the nearest neighbours are listed, so longer bonds may be left out.", "The remaining notes are on the crystal's structure and ground state.", "r²SCAN+rVV10 puts Cu's and Ag's filled d levels too high, so such a compound's gap is typically 0.6 to 1.1 eV too narrow, and can close.", "With spin–orbit coupling a gap in r²SCAN+rVV10 is usually too narrow, so it needn't be nearer the real one than the gap without."], "caution": "Some of these results are doubtful; see the notes after them.", "structure": {"cell": {"a": 9.495, "b": 4.231, "c": 10.968, "beta": 113.51}, "sites": [["Cs", "2e", 0.2496, 0.25, 0.2774], ["Ag", "2e", 0.0723, 0.25, 0.6004], ["Hf", "2e", 0.6935, 0.25, 0.1632], ["Te", "2e", 0.1119, 0.25, 0.8663], ["Te", "2e", 0.5338, 0.25, 0.8705], ["Te", "2e", 0.7472, 0.25, 0.4348]], "relaxed_in": "r²SCAN+rVV10", "starting_structure": "a calculated one, made by putting other elements into a structure from the Materials Project or the Crystallography Open Database and relaxing it with the learned potential PET-OMat"}, "values": {"host_band_gap_eV": 0.77, "stable_charges": [0], "transition_levels": [], "formation_energy_with_fermi_level_at_valence_band_top_eV": {"+2": 3.0, "+1": 2.92, "0": 2.79}, "formation_energy_with_fermi_level_in_mid_gap_eV": 2.79, "growth_for_these_energies": {"favours_the_defect": "most", "chemical_potentials_from_elements_at_0_K_eV": {"Cs": -1.78, "Ag": 0.0}, "in_equilibrium_with": ["solid Cs₂HfTe₃ from Alexandria"]}, "opposite_growth": {"chemical_potentials_from_elements_at_0_K_eV": {"Cs": -2.39, "Ag": 0.0}, "in_equilibrium_with": ["solid HfTe₂ from the Materials Project", "solid CsAg₅Te₃ from the Materials Project"], "adds_to_formation_energy_eV": 0.62}}, "ground_state": {"method": "r²SCAN+rVV10", "program": "our DFT code", "energy_above_hull_meV_per_atom": 0, "magnetic_order": "none"}, "notes_on_the_results": {"notes": ["Charges from +2 to −2 were calculated, in a supercell of 48 atoms whose images lie 11.3 Å apart. There, at one mean-value k-point, away from Γ, VASP relaxed 18 defect structures with PBEsol, and then, with r²SCAN+rVV10, the best at each charge that the defect held. A relaxation stops, often at its first step in the second functional, once it is predicted to gain under 4 meV more in the first or 8 meV in the second, and that gain is counted. One that runs out of steps may have up to 50 meV left. The size correction (after Kumagai and Oba) uses a static permittivity of 8 to 24 by axis, from our DFT code's perturbation theory with r²SCAN. That functional gives this crystal a direct gap of only 0.49 eV, so the permittivity is a rough one, from a coarse k-mesh that avoids the points of high symmetry.", "Aligned by the mean electrostatic potential, HSE06's valence-band top lies 0.19 eV below r²SCAN+rVV10's, and its conduction-band bottom 0.15 eV above r²SCAN+rVV10's, whose gap is 0.43 eV with the supercell's settings. These values leave out spin–orbit coupling, which narrows the ground state's gap by 0.13 eV. Unless it is said below, a deep level stays put while those edges move, so its depth changes by that edge's shift.", "The defect is neutral at every Fermi level, with no level in the gap. No positive state was found to be stable in the gap (though the crossing (+1/0) lies only 0.13 eV inside the valence band).", "At a charge of 0, it has 2 Ag at 3.22 Å, 6 Te at 3.42 to 3.92 Å, 1 Cs at 3.73 Å and 2 Hf at 4.06 to 4.19 Å, where Ag had 4 Te at 2.79 to 2.89 Å, 2 Ag at 2.97 Å and 2 Hf at 3.40 Å (of which 1 Hf is now 4.25 Å away), and lies 1.1 Å off the site, and 2 Ag atoms have moved 1.4 to 1.6 Å off their sites.", "At a charge of +2 it or the atoms near it can rearrange, but the best such structure that was found misses being stable by 0.21 eV where it comes nearest: it has 3 Ag at 3.26 to 3.85 Å, 5 Te at 3.31 to 3.73 Å, 2 Cs at 3.71 to 4.22 Å and 1 Hf at 4.11 Å, where Ag had 4 Te at 2.79 to 2.89 Å, 2 Ag at 2.97 Å, 2 Hf at 3.40 Å and 1 Cs at 4.35 Å (of which 1 Hf is now 4.46 Å away), and lies 1.5 Å off the site, and one Te atom has moved 1.5 Å away from the defect's site, and two Te have formed a bond of 2.88 Å."], "on_the_method": {"known_error": "This sort of defect wasn't checked systematically, but donors' levels deeper than 0.1 eV were 0.4 eV from measured ones on average, and anion vacancies' 0.6 eV; formation energies were 0.5 eV off for Schottky and Frenkel pairs, nearly all in halides, and a like calculation of neutral oxygen vacancies was 0.8 eV off."}}, "run_times": {"this_property": ["Our DFT code, r²SCAN single point (12 atoms, 24 k-points): 13 s on 4 vCPUs (Intel Xeon).", "Our DFT code, r²SCAN single point (12 atoms, 120 k-points): 12 s on 16 vCPUs (Intel Xeon).", "Our DFT code, r²SCAN single point with band energies (12 atoms, 60 k-points, bands at 118 k-points): 37 s on 16 vCPUs (Intel Xeon).", "Our DFT code, r²SCAN single point with band energies, 2 runs (12 atoms): 26 s (48 k-points, bands at 4 k-points) and 41 s (60 k-points, bands at 21 k-points) on 4 vCPUs (Intel Xeon).", "Our DFT code, HSE06 single point, 2 runs (12 atoms, 48 k-points): 2.1 to 2.3 min each on 32 vCPUs (Intel Xeon).", "Our DFT code, r²SCAN DFPT permittivity and Born charges with their ground state (12 atoms, 30 k-points): 3.0 min on 16 vCPUs (AMD EPYC).", "Our DFT code, r²SCAN DFPT Γ-point phonons with their ground state (12 atoms, 30 k-points): 29 min on 16 vCPUs (Intel Xeon).", "pydefect, finite-size charge corrections, 17 runs: 2 to 4 s each on 4 vCPUs (Intel Xeon), summing to 39 s.", "Its runs, timed or not, include those on the perfect crystal, and any on an element, but not those behind its hull of competing phases."]}}